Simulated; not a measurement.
{"reaction": "Si(NMe2)3(O2CH) → Si(NMe2)3 + O2CH", "what": "Loss of O2CH from tris(dimethylamino)(formato)silane as a radical, in the gas", "ligands": {"NMe2": "dimethylamido", "O2CH": "formato"}, "about": "Each species is calculated as one uncharged molecule in vacuum, in its lowest form found, whatever its form in a real solid, liquid or vapour. Molecules are chosen to fill series, and some have never been made.", "series": ["Loss of O2CH from M(NMe2)3(O2CH) as a radical, in the gas", "Loss of X from Si(NMe2)3X as a radical, in the gas", "Loss of O2CH from Si(O2CH)Z3 as a radical, in the gas"], "method": {"program": "The DFT code, in Gaussian basis sets, with all electrons and scalar relativity (X2C).", "structures": "Shapes, conformers and spins were searched with the learned potential OrbMol-v2. The lowest few of each spin were then relaxed in PBE0-D3(BJ), which also gave the harmonic vibrations. That used x2c-TZVPPall on C and H, and the energies' basis on other atoms.", "energies": "Single points on those structures, each with a search for lower electronic states, in x2c-TZVPPall (quadruple zeta from K on) with added diffuse functions, and with no counterpoise correction. Open shells are unrestricted, and so is a singlet where that lowers it. Each species has the spin that is lowest in ωB97M-V, which is the main method. ωB97M(2) is a double hybrid.", "CCSD(T)": "On restricted Hartree–Fock orbitals, in x2c-TZVPPall, plus MP2's change on going to x2c-QZVPPall with added diffuse functions. Hf to Hg instead have cc-pwCVTZ-PP and cc-pwCVQZ-PP, with core potentials. The valence is correlated, with any shells just under it, and the rest is frozen. It isn't extrapolated to a complete basis. Where CCSD(T)'s reference wasn't Hartree–Fock's lowest determinant, both runs of MP2 kept that reference, by maximum overlap. ", "thermal_terms": "An ideal gas at 1 bar, of rigid rotors with PBE0-D3(BJ)'s unscaled harmonic vibrations. The entropy of modes under about 100 cm⁻¹ is damped by Grimme's formula. Only one conformer counts, so entropies and free energies of floppy molecules are rough. All the methods share these terms, and the spin–orbit shift.", "charges_and_bond_orders": "Intrinsic charges and spin populations come from the DFT code's own form of intrinsic atomic orbitals, and bond orders are Wiberg–Mayer indices in similar orbitals.", "spin_orbit_coupling": "Only degenerate radicals' first-order lowering is counted, from their PBE0 orbitals, or for a free atom from the DFT code's built-in PBE atom."}, "check_against_measurements": "This reaction counts as unchecked, as the check had too few cases like it. On 36 measured main-group bond enthalpies (nearly all to H, halogens or alkyls, and none of them to Ga or In), ωB97M-V is off by a mean of 10 kJ/mol (3.1%), and passes the marks that were set beforehand.", "check_of_the_search": "Of 139 random reactions that were searched again, with 2.5 times the effort and other random starts, 0 of 263 species and 2 of 32 saddles came out over 4 kJ/mol lower. The largest fall in a barrier was 41 kJ/mol (13%). The reaction enthalpies moved by a mean of 0.1 kJ/mol (0.04%). That leaves out 1 whose repeat hadn't ended.", "doubts": ["Some of these results are doubtful; see the notes after them."], "products_less_reactants": {"enthalpy_at_298_K_kJ_per_mol": {"ωB97M-V": 542.1, "PBE0-D3(BJ)": 495.4, "r²SCAN-D4": 472.6, "ωB97M(2)": 533.4, "CCSD(T)": 536.6}, "agreement": "The 5 values agree on its sign. They span 70 kJ/mol, or 13% of ωB97M-V's.", "its_parts_kJ_per_mol": {"ωB97M-V electronic energy": 565.0, "spin–orbit shift": 0.0, "PBE0-D3(BJ) zero-point energy": -26.3, "heating to 298 K": 3.4}, "PBE0-D3(BJ)_entropy_at_298_K_J_per_mol_K": 195, "ωB97M-V_Gibbs_energy_at_1_bar_kJ_per_mol": {"298 K": 484, "500 K": 444, "700 K": 404}, "D3(BJ)_dispersion's_part_of_PBE0's_value_kJ_per_mol": 16.5}, "the_broken_bond_in_PBE0-D3(BJ)": {"ligand": "O2CH", "binds": "by 1 of its 2 possible donor atoms", "distances_Å": {"Si–O": [1.712, 3.089]}, "sum_of_those_bonds'_orders": 0.61, "relaxed_force_constant_N_per_m": 295, "ligand's_intrinsic_charge_e": -0.53, "ligand's_Bader_charge_e": -0.86, "electronic_energy_to_part_the_unrelaxed_fragments_kJ_per_mol": 538, "their_relaxation_afterwards_kJ_per_mol": {"the rest": -7, "the ligand": -12}}, "ceilings_on_the_rate": {"method": "A rough ceiling, as no path was searched: the equilibrium constant, times the rate at which the two products would rejoin if every collision of hard spheres 5 Å across did so, and at most kT/h. A barrier to rejoining, a change of spin or the need to line up makes the real rate lower, perhaps by powers of ten. It's the forward rate alone, in the high-pressure limit, so a small molecule at a reactor's pressure can be far slower, and a surface far faster. The rates aren't checked against measurements, and an error of 10 kJ/mol changes one 8-fold at 300 °C. The methods share their entropies, whose error can be tenfold too, and isn't in the spread.", "200 °C": {"log10_of_the_rate_per_s": {"ωB97M-V": -39.8, "PBE0-D3(BJ)": -34.6, "r²SCAN-D4": -32.1, "ωB97M(2)": -38.8, "CCSD(T)": -39.2}, "spread_across_methods_in_powers_of_ten": 7.7, "in_ωB97M-V": {"set_by": "the products' parting", "ΔH_kJ_per_mol": 542, "log10_of_the_prefactor_of_exp(−ΔH/RT)_per_s": 20.0}}, "300 °C": {"log10_of_the_rate_per_s": {"ωB97M-V": -29.3, "PBE0-D3(BJ)": -25.1, "r²SCAN-D4": -23.0, "ωB97M(2)": -28.6, "CCSD(T)": -28.8}, "spread_across_methods_in_powers_of_ten": 6.3, "in_ωB97M-V": {"set_by": "the products' parting", "ΔH_kJ_per_mol": 541, "log10_of_the_prefactor_of_exp(−ΔH/RT)_per_s": 20.0}}, "400 °C": {"log10_of_the_rate_per_s": {"ωB97M-V": -22.0, "PBE0-D3(BJ)": -18.4, "r²SCAN-D4": -16.6, "ωB97M(2)": -21.3, "CCSD(T)": -21.6}, "spread_across_methods_in_powers_of_ten": 5.4, "in_ωB97M-V": {"set_by": "the products' parting", "ΔH_kJ_per_mol": 541, "log10_of_the_prefactor_of_exp(−ΔH/RT)_per_s": 19.9}}}, "species": [{"species": "Si(NMe2)3(O2CH)", "name": "tris(dimethylamino)(formato)silane", "formula": "C7H19N3O2Si", "spin": "singlet", "starts_relaxed": {"by the learned potential": 40, "by DFT, until clearly higher": 3}, "in_PBE0-D3(BJ)": {"bonds_to_the_centre": [{"ligand": "NMe2", "count": 3, "distances_Å": {"Si–N": 1.699}, "bond_order": 0.85, "relaxed_force_constant_N_per_m": 446, "ligand's_intrinsic_charge_e": -0.34}, {"ligand": "O2CH", "count": 1, "binds": "by 1 of its 2 possible donor atoms", "distances_Å": {"Si–O": [1.712, 3.089]}, "sum_of_those_bonds'_orders": 0.61, "relaxed_force_constant_N_per_m": 295, "ligand's_intrinsic_charge_e": -0.53}], "angles_degrees": {"N–Si–N": [109, 113, 114], "N–Si–O": [102, 108, 111]}, "centre's_charge_e": {"intrinsic": 1.56, "Bader": 3.18}, "dipole_moment_D": 2.1, "highest_filled_level_eV": -6.37, "orbital_gap_eV": 6.11, "zero_point_energy_kJ_per_mol": 719.9, "entropy_at_298_K_J_per_mol_K": 562, "strongest_harmonic_infrared_bands_[cm⁻¹,km/mol]": [[1033, 346], [1274, 399], [1793, 326], [2984, 240], [3026, 261]], "atoms_Å": "Si 0.000 0.000 0.000; C -1.259 -1.418 1.955; N -0.682 -0.159 1.547; C -1.144 0.963 2.327; H -1.012 -1.638 3.001; H -2.354 -1.414 1.863; H -0.869 -2.233 1.343; H -0.642 1.876 2.008; H -0.919 0.808 3.388; H -2.226 1.113 2.225; C 1.814 -1.483 -1.446; N 1.297 -1.088 -0.158; C 2.130 -1.491 0.946; H 2.798 -1.036 -1.644; H 1.930 -2.572 -1.503; H 1.136 -1.179 -2.243; H 3.141 -1.064 0.872; H 2.239 -2.582 0.977; H 1.692 -1.164 1.888; C 1.784 2.064 -0.377; N 0.421 1.598 -0.398; C -0.540 2.635 -0.688; H 2.060 2.519 -1.337; H 1.943 2.821 0.403; H 2.468 1.237 -0.189; H -0.462 3.463 0.029; H -0.379 3.052 -1.690; H -1.557 2.247 -0.638; O -1.084 -0.561 -1.200; C -2.386 -0.360 -1.247; O -3.020 0.372 -0.536; H -2.847 -0.960 -2.046"}}, {"species": "Si(NMe2)3", "name": "tris(dimethylamido)silicon", "formula": "C6H18N3Si", "spin": "doublet", "⟨S²⟩_in_ωB97M-V": 0.752, "starts_relaxed": {"by the learned potential": 32, "by DFT, until clearly higher": 1}, "in_PBE0-D3(BJ)": {"bonds_to_the_centre": [{"ligand": "NMe2", "count": 3, "distances_Å": {"Si–N": 1.728}, "bond_order": 0.89, "relaxed_force_constant_N_per_m": 370, "ligand's_intrinsic_charge_e": -0.33}], "angles_degrees": {"N–Si–N": [108, 110]}, "centre's_charge_e": {"intrinsic": 1.02, "Bader": 2.32}, "centre's_intrinsic_spin_population": 0.68, "dipole_moment_D": 0.96, "highest_filled_level_eV": -4.45, "orbital_gap_eV": 3.3, "zero_point_energy_kJ_per_mol": 650.1, "entropy_at_298_K_J_per_mol_K": 510, "strongest_harmonic_infrared_bands_[cm⁻¹,km/mol]": [[1016, 439], [1243, 182], [1325, 171], [2982, 630], [3016, 274]], "atoms_Å": "Si 0.000 0.000 0.000; C -2.294 -1.256 -1.024; N -1.234 -1.208 -0.052; C -1.082 -2.426 0.703; H -3.261 -1.434 -0.537; H -2.355 -0.309 -1.560; H -2.146 -2.060 -1.758; H -0.238 -2.343 1.391; H -0.901 -3.293 0.054; H -1.980 -2.638 1.297; C 0.064 0.941 -2.590; N -0.280 1.191 -1.214; C -0.769 2.521 -0.964; H -0.813 1.019 -3.247; H 0.477 -0.064 -2.700; H 0.816 1.653 -2.955; H -0.973 2.652 0.098; H -1.700 2.715 -1.516; H -0.042 3.284 -1.272; C 1.098 1.516 2.009; N -0.021 0.727 1.562; C -1.047 0.552 2.556; H 1.855 1.578 1.225; H 1.572 1.080 2.899; H 0.791 2.539 2.265; H -0.662 0.051 3.454; H -1.862 -0.047 2.151; H -1.459 1.520 2.874"}}, {"species": "O2CH", "name": "the neutral radical of the formato ligand", "formula": "CHO2", "smiles": "[O]C=O", "spin": "doublet", "⟨S²⟩_in_ωB97M-V": 0.756}], "notes_on_the_results": {"doubts": ["CCSD(T) is unsure for O2CH, whose T1 diagnostic is 0.050.", "The DFT code warned of O2CH in CCSD(T) (other roots, reference not lowest), so that method's value is less sure."]}, "run_times": ["search over shapes, conformers and spins, with the learned potential OrbMol-v2, 3 runs (4 to 32 atoms): 10 to 280 s each on 4 vCPUs (AMD EPYC).", "PBE0-D3(BJ) relaxations and vibrations, in the DFT code, 2 runs (28 to 32 atoms): 95 to 337 s each on 16 vCPUs (AMD EPYC).", "single points in four functionals, with PBE0's charges and bond orders, in the DFT code, 2 runs (28 to 32 atoms): 55 to 164 s each on 16 vCPUs (AMD EPYC).", "PBE0-D3(BJ) relaxations and vibrations, in the DFT code (4 atoms): 54 s on 4 vCPUs (AMD EPYC).", "single points in four functionals, with PBE0's charges and bond orders, in the DFT code (4 atoms): 21 s on 4 vCPUs (AMD EPYC).", "CCSD(T) in a triple-zeta basis, and MP2 in a quadruple-zeta one, in the DFT code, 2 runs (28 to 32 atoms): 60 to 73 s each on one H200.", "CCSD(T) in a triple-zeta basis, and MP2 in a quadruple-zeta one, in the DFT code, 2 runs (4 atoms): 28 to 47 s each on 4 vCPUs (AMD EPYC, Intel Xeon).", "PBE0-D3(BJ) single points of the two unrelaxed fragments, in the DFT code (28 atoms): 12 s on 8 vCPUs (AMD EPYC)."]}